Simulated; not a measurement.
{"material": "amorphous La₀.₈Nb₀.₂O₁.₇ on GaN", "family": "amorphous insulators on GaN and silicon carbide", "design": {"channel": "GaN", "host": "La", "guest": "Nb", "share": 0.2, "nitrogen": 0}, "what": "one periodic stack of amorphous La₀.₈Nb₀.₂O₁.₇ and GaN(0001), with two interfaces", "formula": "Ga120La29Nb7H18N120O70", "method": "Quenched from the melt with the learned potential PET-MAD, and partly relaxed in r²SCAN with the channel's inner planes held. The barriers use this stack's line-up, HSE06 edges for the channel, and dielectric-dependent PBE0 edges for the vibrating glass. The channel is two mirrored halves, whose backs are capped with hydrogen and face each other across a gap.", "check_against_measurements": {"summary": "Barriers for holes were compared with 18 photoemission values from three groups, mostly of simple oxides on GaN. A change of insulator within one group's values was 0.63 eV off, against 1.03 eV for predicting no change, but among the metal oxides alone it was hardly better than predicting no change. Barriers for electrons failed the same check (1.6 eV off, no better than no change), and oxynitrides, the interface's own dipole and the other properties are unchecked.", "properties": {"barrier for holes": {"bar": "missed, with an error in a change of 0.63 eV, where 0.5 was allowed and predicting no change gives 1.03", "least_change_taken_as_resolved": "0.65 eV"}}, "failed": {"barrier for electrons": "an error in a change of 1.63 eV, against a bar of 0.50 and 1.60 for predicting no change"}}, "known_limit": "Against 12 measured cases on GaN and SiC, ten of this method's conduction edges were within about 0.8 eV, as often high as low. MgO's was about 3 eV too low, and that of an oxide of Al and Ti 1.5 eV too high. So a change in the barrier for electrons between insulators was no better than predicting none.", "caveats": ["By our own rule, a cell is partly crystallised if its cations' strongest Bragg peak is over half a perfect crystal's. Glassy ones have 0.15 to 0.4 of it, and some lie between.", "The hybrid's gaps of these glasses can miss those of real films by about 2 eV either way. Silica's is 9.9 eV against a measured 8.9 (Afanas'ev and Stesmans, 2000), and MgO's barriers on GaN are 2.3 eV for holes and 0.1 for electrons, against a measured 1.2 and 2.8 (Supardan and colleagues, 2019)."], "against_photoemission": "This very pair wasn't compared. In the check's La₂O₃ on GaN, the barrier for holes is 0.97 eV below one group's measured value. This design may miss by another amount.", "quench_ps": 13.8, "partly_crystallised": false, "strongest_bragg_peak_of_the_cations": 0.42, "barriers_ev": {"electrons": 1.83, "holes": 0.444}, "r2scan_gap_at_one_k_point_ev": 2.181, "largest_force_left_ev_angstrom": 0.28, "structure_from_learned_potential": {"lattice_angstrom": [[9.567, 5.524, 0.0], [-9.567, 5.524, 0.0], [0.0, 0.0, 46.797]], "sites_fractional": [["Ga", 0.0039, 0.4934, 0.599], ["Ga", 0.1644, 0.8277, 0.6011], ["Ga", 0.9991, 0.9962, 0.6006], ["Ga", 0.1672, 0.3301, 0.5994], ["Ga", 0.3335, 0.6665, 0.5905], ["Ga", 0.3325, 0.1662, 0.5987], ["Ga", 0.5046, 0.501, 0.5902], ["Ga", 0.6611, 0.8273, 0.5996], ["Ga", 0.4981, 0.9979, 0.6029], ["Ga", 0.6708, 0.332, 0.6025], ["Ga", 0.8335, 0.6643, 0.6006], ["Ga", 0.8404, 0.167, 0.601], ["N", 0.166, 0.6646, 0.5849], ["N", 0.3325, 0.997, 0.5871], ["N", 0.1648, 0.1641, 0.5856], ["N", 0.3353, 0.499, 0.5847], ["N", 0.4994, 0.8349, 0.5851], ["N", 0.5042, 0.3327, 0.5857], ["N", 0.6708, 0.6671, 0.5843], ["N", 0.8302, 0.9948, 0.587], ["N", 0.6676, 0.1639, 0.588], ["N", 0.8358, 0.4972, 0.5871], ["N", 0.9997, 0.8294, 0.5862], ["N", 0.0031, 0.3297, 0.5847], ["Ga", 0.1639, 0.6668, 0.5428], ["Ga", 0.3334, 0.9986, 0.5449], ["Ga", 0.1656, 0.1655, 0.5441], ["Ga", 0.3315, 0.498, 0.5418], ["Ga", 0.5025, 0.8367, 0.5431], ["Ga", 0.501, 0.3305, 0.5431], ["Ga", 0.6702, 0.6695, 0.5426], ["Ga", 0.8339, 0.0004, 0.5448], ["Ga", 0.6671, 0.1663, 0.5454], ["Ga", 0.833, 0.4994, 0.5448], ["Ga", 0.0001, 0.8332, 0.5446], ["Ga", 0.9995, 0.3323, 0.5436], ["N", 0.0, 0.5, 0.5304], ["N", 0.1667, 0.8333, 0.5304], ["N", 0.0, 0.0, 0.5304], ["N", 0.1667, 0.3333, 0.5304], ["N", 0.3333, 0.6667, 0.5304], ["N", 0.3333, 0.1667, 0.5304], ["N", 0.5, 0.5, 0.5304], ["N", 0.6667, 0.8333, 0.5304], ["N", 0.5, 0.0, 0.5304], ["N", 0.6667, 0.3333, 0.5304], ["N", 0.8333, 0.6667, 0.5304], ["N", 0.8333, 0.1667, 0.5304], ["Ga", 0.0, 0.5, 0.4886], ["Ga", 0.1667, 0.8333, 0.4886], ["Ga", 0.0, 0.0, 0.4886], ["Ga", 0.1667, 0.3333, 0.4886], ["Ga", 0.3333, 0.6667, 0.4886], ["Ga", 0.3333, 0.1667, 0.4886], ["Ga", 0.5, 0.5, 0.4886], ["Ga", 0.6667, 0.8333, 0.4886], ["Ga", 0.5, 0.0, 0.4886], ["Ga", 0.6667, 0.3333, 0.4886], ["Ga", 0.8333, 0.6667, 0.4886], ["Ga", 0.8333, 0.1667, 0.4886], ["N", 0.1667, 0.6667, 0.4749], ["N", 0.3333, 1.0, 0.4749], ["N", 0.1667, 0.1667, 0.4749], ["N", 0.3333, 0.5, 0.4749], ["N", 0.5, 0.8333, 0.4749], ["N", 0.5, 0.3333, 0.4749], ["N", 0.6667, 0.6667, 0.4749], ["N", 0.8333, 1.0, 0.4749], ["N", 0.6667, 0.1667, 0.4749], ["N", 0.8333, 0.5, 0.4749], ["N", 0.0, 0.8333, 0.4749], ["N", 1.0, 0.3333, 0.4749], ["Ga", 0.1667, 0.6667, 0.4331], ["Ga", 0.3333, 1.0, 0.4331], ["Ga", 0.1667, 0.1667, 0.4331], ["Ga", 0.3333, 0.5, 0.4331], ["Ga", 0.5, 0.8333, 0.4331], ["Ga", 0.5, 0.3333, 0.4331], ["Ga", 0.6667, 0.6667, 0.4331], ["Ga", 0.8333, 1.0, 0.4331], ["Ga", 0.6667, 0.1667, 0.4331], ["Ga", 0.8333, 0.5, 0.4331], ["Ga", 0.0, 0.8333, 0.4331], ["Ga", 1.0, 0.3333, 0.4331], ["N", 0.0, 0.5, 0.4194], ["N", 0.1667, 0.8333, 0.4194], ["N", 0.0, 0.0, 0.4194], ["N", 0.1667, 0.3333, 0.4194], ["N", 0.3333, 0.6667, 0.4194], ["N", 0.3333, 0.1667, 0.4194], ["N", 0.5, 0.5, 0.4194], ["N", 0.6667, 0.8333, 0.4194], ["N", 0.5, 0.0, 0.4194], ["N", 0.6667, 0.3333, 0.4194], ["N", 0.8333, 0.6667, 0.4194], ["N", 0.8333, 0.1667, 0.4194], ["Ga", 0.0, 0.5, 0.3776], ["Ga", 0.1667, 0.8333, 0.3776], ["Ga", 0.0, 0.0, 0.3776], ["Ga", 0.1667, 0.3333, 0.3776], ["Ga", 0.3333, 0.6667, 0.3776], ["Ga", 0.3333, 0.1667, 0.3776], ["Ga", 0.5, 0.5, 0.3776], ["Ga", 0.6667, 0.8333, 0.3776], ["Ga", 0.5, 0.0, 0.3776], ["Ga", 0.6667, 0.3333, 0.3776], ["Ga", 0.8333, 0.6667, 0.3776], ["Ga", 0.8333, 0.1667, 0.3776], ["N", 0.1667, 0.6667, 0.3639], ["N", 0.3333, 1.0, 0.3639], ["N", 0.1667, 0.1667, 0.3639], ["N", 0.3333, 0.5, 0.3639], ["N", 0.5, 0.8333, 0.3639], ["N", 0.5, 0.3333, 0.3639], ["N", 0.6667, 0.6667, 0.3639], ["N", 0.8333, 1.0, 0.3639], ["N", 0.6667, 0.1667, 0.3639], ["N", 0.8333, 0.5, 0.3639], ["N", 0.0, 0.8333, 0.3639], ["N", 1.0, 0.3333, 0.3639], ["H", 0.3333, 1.0, 0.3421], ["H", 0.1667, 0.1667, 0.3421], ["H", 0.3333, 0.5, 0.3421], ["H", 0.5, 0.8333, 0.3421], ["H", 0.6667, 0.6667, 0.3421], ["H", 0.6667, 0.1667, 0.3421], ["H", 0.8333, 0.5, 0.3421], ["H", 0.0, 0.8333, 0.3421], ["H", 1.0, 0.3333, 0.3421], ["Ga", 0.9994, 0.5009, 0.999], ["Ga", 0.1646, 0.8344, 0.0011], ["Ga", 0.9949, 0.996, 0.002], ["Ga", 0.1751, 0.3377, 0.9986], ["Ga", 0.3335, 0.6619, 0.9988], ["Ga", 0.3281, 0.1651, 0.9973], ["Ga", 0.5034, 0.5064, 0.9986], ["Ga", 0.6653, 0.839, 0.0009], ["Ga", 0.4963, 0.9966, 0.0091], ["Ga", 0.6624, 0.3315, 0.0007], ["Ga", 0.8325, 0.6643, 0.0004], ["Ga", 0.8399, 0.1677, 0.0006], ["N", 0.167, 0.6668, 0.0126], ["N", 0.3323, 0.0033, 0.0142], ["N", 0.1644, 0.1655, 0.0129], ["N", 0.3371, 0.5006, 0.0142], ["N", 0.4946, 0.8292, 0.0149], ["N", 0.4951, 0.3324, 0.0117], ["N", 0.6687, 0.6712, 0.0134], ["N", 0.833, 0.0011, 0.0152], ["N", 0.6666, 0.1653, 0.0133], ["N", 0.8311, 0.496, 0.0138], ["N", 0.9968, 0.83, 0.0147], ["N", 0.0062, 0.3381, 0.0127], ["Ga", 0.1669, 0.6662, 0.0549], ["Ga", 0.331, 0.0009, 0.0566], ["Ga", 0.1666, 0.1673, 0.0551], ["Ga", 0.3339, 0.4998, 0.0554], ["Ga", 0.4991, 0.8301, 0.0568], ["Ga", 0.4985, 0.3334, 0.0547], ["Ga", 0.6668, 0.6668, 0.0553], ["Ga", 0.8335, 0.0, 0.0562], ["Ga", 0.6691, 0.1687, 0.0565], ["Ga", 0.834, 0.5001, 0.0556], ["Ga", 0.999, 0.8325, 0.0561], ["Ga", 0.0022, 0.3349, 0.055], ["N", 0.0, 0.5, 0.0692], ["N", 0.1667, 0.8333, 0.0692], ["N", 0.0, 0.0, 0.0692], ["N", 0.1667, 0.3333, 0.0692], ["N", 0.3333, 0.6667, 0.0692], ["N", 0.3333, 0.1667, 0.0692], ["N", 0.5, 0.5, 0.0692], ["N", 0.6667, 0.8333, 0.0692], ["N", 0.5, 0.0, 0.0692], ["N", 0.6667, 0.3333, 0.0692], ["N", 0.8333, 0.6667, 0.0692], ["N", 0.8333, 0.1667, 0.0692], ["Ga", 0.0, 0.5, 0.111], ["Ga", 0.1667, 0.8333, 0.111], ["Ga", 0.0, 0.0, 0.111], ["Ga", 0.1667, 0.3333, 0.111], ["Ga", 0.3333, 0.6667, 0.111], ["Ga", 0.3333, 0.1667, 0.111], ["Ga", 0.5, 0.5, 0.111], ["Ga", 0.6667, 0.8333, 0.111], ["Ga", 0.5, 0.0, 0.111], ["Ga", 0.6667, 0.3333, 0.111], ["Ga", 0.8333, 0.6667, 0.111], ["Ga", 0.8333, 0.1667, 0.111], ["N", 0.1667, 0.6667, 0.1247], ["N", 0.3333, 1.0, 0.1247], ["N", 0.1667, 0.1667, 0.1247], ["N", 0.3333, 0.5, 0.1247], ["N", 0.5, 0.8333, 0.1247], ["N", 0.5, 0.3333, 0.1247], ["N", 0.6667, 0.6667, 0.1247], ["N", 0.8333, 1.0, 0.1247], ["N", 0.6667, 0.1667, 0.1247], ["N", 0.8333, 0.5, 0.1247], ["N", 0.0, 0.8333, 0.1247], ["N", 1.0, 0.3333, 0.1247], ["Ga", 0.1667, 0.6667, 0.1665], ["Ga", 0.3333, 1.0, 0.1665], ["Ga", 0.1667, 0.1667, 0.1665], ["Ga", 0.3333, 0.5, 0.1665], ["Ga", 0.5, 0.8333, 0.1665], ["Ga", 0.5, 0.3333, 0.1665], ["Ga", 0.6667, 0.6667, 0.1665], ["Ga", 0.8333, 1.0, 0.1665], ["Ga", 0.6667, 0.1667, 0.1665], ["Ga", 0.8333, 0.5, 0.1665], ["Ga", 0.0, 0.8333, 0.1665], ["Ga", 1.0, 0.3333, 0.1665], ["N", 0.0, 0.5, 0.1802], ["N", 0.1667, 0.8333, 0.1802], ["N", 0.0, 0.0, 0.1802], ["N", 0.1667, 0.3333, 0.1802], ["N", 0.3333, 0.6667, 0.1802], ["N", 0.3333, 0.1667, 0.1802], ["N", 0.5, 0.5, 0.1802], ["N", 0.6667, 0.8333, 0.1802], ["N", 0.5, 0.0, 0.1802], ["N", 0.6667, 0.3333, 0.1802], ["N", 0.8333, 0.6667, 0.1802], ["N", 0.8333, 0.1667, 0.1802], ["Ga", 0.0, 0.5, 0.222], ["Ga", 0.1667, 0.8333, 0.222], ["Ga", 0.0, 0.0, 0.222], ["Ga", 0.1667, 0.3333, 0.222], ["Ga", 0.3333, 0.6667, 0.222], ["Ga", 0.3333, 0.1667, 0.222], ["Ga", 0.5, 0.5, 0.222], ["Ga", 0.6667, 0.8333, 0.222], ["Ga", 0.5, 0.0, 0.222], ["Ga", 0.6667, 0.3333, 0.222], ["Ga", 0.8333, 0.6667, 0.222], ["Ga", 0.8333, 0.1667, 0.222], ["N", 0.1667, 0.6667, 0.2357], ["N", 0.3333, 1.0, 0.2357], ["N", 0.1667, 0.1667, 0.2357], ["N", 0.3333, 0.5, 0.2357], ["N", 0.5, 0.8333, 0.2357], ["N", 0.5, 0.3333, 0.2357], ["N", 0.6667, 0.6667, 0.2357], ["N", 0.8333, 1.0, 0.2357], ["N", 0.6667, 0.1667, 0.2357], ["N", 0.8333, 0.5, 0.2357], ["N", 0.0, 0.8333, 0.2357], ["N", 1.0, 0.3333, 0.2357], ["H", 0.3333, 1.0, 0.2575], ["H", 0.1667, 0.1667, 0.2575], ["H", 0.3333, 0.5, 0.2575], ["H", 0.5, 0.8333, 0.2575], ["H", 0.6667, 0.6667, 0.2575], ["H", 0.6667, 0.1667, 0.2575], ["H", 0.8333, 0.5, 0.2575], ["H", 0.0, 0.8333, 0.2575], ["H", 1.0, 0.3333, 0.2575], ["O", 0.9976, 0.8141, 0.6919], ["O", 0.9876, 0.7945, 0.7966], ["La", 0.4476, 0.4047, 0.7914], ["La", 0.4439, 0.7602, 0.67], ["O", 0.211, 0.5019, 0.9117], ["La", 0.8053, 0.3422, 0.8688], ["O", 0.3313, 0.6405, 0.9603], ["O", 0.5884, 0.3238, 0.859], ["O", 0.9292, 0.0149, 0.7494], ["O", 0.6589, 0.3232, 0.9603], ["O", 0.2297, 0.737, 0.8804], ["Nb", 0.6009, 0.5615, 0.7252], ["O", 0.2768, 0.043, 0.8793], ["O", 0.0442, 0.6153, 0.7469], ["La", 0.7999, 0.8365, 0.6681], ["O", 0.9756, 0.9662, 0.9621], ["O", 0.8766, 0.1909, 0.6397], ["O", 0.4008, 0.808, 0.7161], ["O", 0.1967, 0.3665, 0.6375], ["O", 0.4662, 0.2064, 0.7746], ["La", 0.2508, 0.5912, 0.7381], ["La", 0.478, 0.8525, 0.8813], ["O", 0.5739, 0.1085, 0.8861], ["La", 0.858, 0.3749, 0.7346], ["La", 0.8445, 0.0306, 0.8614], ["O", 0.3482, 0.4494, 0.8493], ["O", 0.6769, 0.9469, 0.7902], ["O", 0.0348, 0.0752, 0.8307], ["La", 0.5736, 0.5343, 0.8695], ["O", 0.2639, 0.7181, 0.8158], ["La", 0.6376, 0.0807, 0.9367], ["O", 0.7718, 0.5342, 0.9057], ["O", 0.4117, 0.4451, 0.7386], ["O", 0.3531, 0.1938, 0.8315], ["O", 0.6693, 0.1404, 0.7323], ["La", 0.6967, 0.1508, 0.6684], ["La", 0.4148, 0.0516, 0.7348], ["O", 0.1523, 0.802, 0.6401], ["O", 0.3799, 0.3788, 0.9071], ["O", 0.0524, 0.8313, 0.9144], ["La", 0.0187, 0.2771, 0.9282], ["O", 0.2021, 0.5226, 0.6875], ["La", 0.2111, 0.2268, 0.8682], ["La", 0.7598, 0.7692, 0.8089], ["O", 0.4295, 0.8935, 0.9259], ["O", 0.7401, 0.7624, 0.7194], ["La", 0.96, 0.8065, 0.7418], ["Nb", 0.3693, 0.5039, 0.9324], ["La", 0.2039, 0.7124, 0.9323], ["Nb", 0.4467, 0.1278, 0.8599], ["Nb", 0.1263, 0.9956, 0.9389], ["O", 0.0851, 0.0994, 0.9114], ["La", 0.9563, 0.6052, 0.6659], ["La", 0.0433, 0.7893, 0.8677], ["La", 0.6284, 0.1462, 0.7967], ["O", 0.2023, 0.2344, 0.7816], ["La", 0.1881, 0.0003, 0.665], ["O", 0.5122, 0.6608, 0.9073], ["La", 0.9866, 0.2267, 0.7948], ["O", 0.3393, 0.1895, 0.6371], ["O", 0.8357, 0.3485, 0.7835], ["O", 0.5458, 0.7864, 0.836], ["O", 0.6781, 0.4599, 0.7088], ["O", 0.5273, 0.5899, 0.6884], ["O", 0.6582, 0.8754, 0.9632], ["O", 0.3782, 0.1727, 0.6961], ["O", 0.2893, 0.13, 0.9583], ["O", 0.6119, 0.7714, 0.6364], ["O", 0.9849, 0.5127, 0.9584], ["La", 0.1516, 0.2028, 0.7322], ["O", 0.7865, 0.1733, 0.8347], ["O", 0.5178, 0.5396, 0.9594], ["O", 0.9712, 0.5637, 0.8501], ["O", 0.7281, 0.9707, 0.9047], ["O", 0.8292, 0.3292, 0.9175], ["O", 0.6701, 0.9399, 0.6867], ["O", 0.0973, 0.436, 0.8122], ["O", 0.8484, 0.1738, 0.9622], ["O", 0.4363, 0.9268, 0.776], ["O", 0.4543, 0.0009, 0.8347], ["O", 0.6796, 0.6003, 0.7633], ["O", 0.0592, 0.3491, 0.7459], ["La", 0.4947, 0.3639, 0.6666], ["La", 0.1983, 0.0364, 0.7979], ["O", 0.1847, 0.9983, 0.7467], ["O", 0.6257, 0.5513, 0.8219], ["O", 0.012, 0.2753, 0.8755], ["O", 0.9998, 0.9812, 0.6395], ["La", 0.6847, 0.9341, 0.7386], ["La", 0.7317, 0.7794, 0.9332], ["La", 0.0094, 0.5815, 0.799], ["O", 0.0365, 0.4936, 0.6372], ["O", 0.4979, 0.9759, 0.6419], ["O", 0.4351, 0.6617, 0.7776], ["O", 0.8152, 0.6327, 0.9609], ["La", 0.1871, 0.5274, 0.8568], ["O", 0.1623, 0.856, 0.9628], ["O", 0.8206, 0.7896, 0.8586], ["O", 0.0627, 0.2123, 0.6867], ["Nb", 0.4479, 0.798, 0.8024], ["Nb", 0.8065, 0.4722, 0.9401], ["Nb", 0.0717, 0.3615, 0.6664], ["O", 0.9073, 0.3665, 0.6856], ["O", 0.66, 0.3281, 0.642], ["O", 0.8119, 0.6529, 0.6397], ["O", 0.2122, 0.3532, 0.9594]]}, "structure_after_r2scan": {"lattice_angstrom": [[9.567, 5.524, 0.0], [-9.567, 5.524, 0.0], [0.0, 0.0, 46.797]], "sites_fractional": [["Ga", 0.0017, 0.4953, 0.5993], ["Ga", 0.1656, 0.8333, 0.6025], ["Ga", 0.9902, 0.9931, 0.6012], ["Ga", 0.1653, 0.331, 0.5999], ["Ga", 0.3332, 0.6673, 0.5917], ["Ga", 0.33, 0.167, 0.5998], ["Ga", 0.5044, 0.5047, 0.5921], ["Ga", 0.6558, 0.8254, 0.6002], ["Ga", 0.4979, 0.9998, 0.602], ["Ga", 0.6669, 0.3318, 0.6033], ["Ga", 0.8333, 0.6631, 0.6016], ["Ga", 0.8402, 0.1699, 0.6016], ["N", 0.1661, 0.668, 0.5856], ["N", 0.3322, 1.0, 0.587], ["N", 0.1602, 0.1626, 0.5863], ["N", 0.3339, 0.4993, 0.5848], ["N", 0.4976, 0.8357, 0.5846], ["N", 0.5013, 0.3344, 0.5863], ["N", 0.672, 0.6684, 0.5847], ["N", 0.8246, 0.9954, 0.5871], ["N", 0.6679, 0.1664, 0.5879], ["N", 0.833, 0.4962, 0.5871], ["N", 0.9987, 0.83, 0.5867], ["N", 0.0026, 0.332, 0.5848], ["Ga", 0.1642, 0.6675, 0.5436], ["Ga", 0.3331, 0.9991, 0.5452], ["Ga", 0.165, 0.1652, 0.5448], ["Ga", 0.3317, 0.4981, 0.5424], ["Ga", 0.502, 0.8364, 0.5432], ["Ga", 0.5008, 0.3312, 0.5439], ["Ga", 0.6703, 0.6693, 0.5432], ["Ga", 0.8328, 0.0004, 0.5452], ["Ga", 0.6674, 0.1668, 0.5457], ["Ga", 0.8324, 0.4992, 0.5452], ["Ga", 0.9999, 0.8331, 0.5452], ["Ga", 0.9996, 0.3326, 0.544], ["N", 0.0, 0.5, 0.5304], ["N", 0.1667, 0.8333, 0.5304], ["N", 0.0, 0.0, 0.5304], ["N", 0.1667, 0.3333, 0.5304], ["N", 0.3333, 0.6667, 0.5304], ["N", 0.3333, 0.1667, 0.5304], ["N", 0.5, 0.5, 0.5304], ["N", 0.6667, 0.8333, 0.5304], ["N", 0.5, 0.0, 0.5304], ["N", 0.6667, 0.3333, 0.5304], ["N", 0.8333, 0.6667, 0.5304], ["N", 0.8333, 0.1667, 0.5304], ["Ga", 0.0, 0.5, 0.4886], ["Ga", 0.1667, 0.8333, 0.4886], ["Ga", 0.0, 0.0, 0.4886], ["Ga", 0.1667, 0.3333, 0.4886], ["Ga", 0.3333, 0.6667, 0.4886], ["Ga", 0.3333, 0.1667, 0.4886], ["Ga", 0.5, 0.5, 0.4886], ["Ga", 0.6667, 0.8333, 0.4886], ["Ga", 0.5, 0.0, 0.4886], ["Ga", 0.6667, 0.3333, 0.4886], ["Ga", 0.8333, 0.6667, 0.4886], ["Ga", 0.8333, 0.1667, 0.4886], ["N", 0.1667, 0.6667, 0.4749], ["N", 0.3333, 1.0, 0.4749], ["N", 0.1667, 0.1667, 0.4749], ["N", 0.3333, 0.5, 0.4749], ["N", 0.5, 0.8333, 0.4749], ["N", 0.5, 0.3333, 0.4749], ["N", 0.6667, 0.6667, 0.4749], ["N", 0.8333, 1.0, 0.4749], ["N", 0.6667, 0.1667, 0.4749], ["N", 0.8333, 0.5, 0.4749], ["N", 0.0, 0.8333, 0.4749], ["N", 1.0, 0.3333, 0.4749], ["Ga", 0.1667, 0.6667, 0.4331], ["Ga", 0.3333, 1.0, 0.4331], ["Ga", 0.1667, 0.1667, 0.4331], ["Ga", 0.3333, 0.5, 0.4331], ["Ga", 0.5, 0.8333, 0.4331], ["Ga", 0.5, 0.3333, 0.4331], ["Ga", 0.6667, 0.6667, 0.4331], ["Ga", 0.8333, 1.0, 0.4331], ["Ga", 0.6667, 0.1667, 0.4331], ["Ga", 0.8333, 0.5, 0.4331], ["Ga", 0.0, 0.8333, 0.4331], ["Ga", 1.0, 0.3333, 0.4331], ["N", 0.0, 0.5, 0.4194], ["N", 0.1667, 0.8333, 0.4194], ["N", 0.0, 0.0, 0.4194], ["N", 0.1667, 0.3333, 0.4194], ["N", 0.3333, 0.6667, 0.4194], ["N", 0.3333, 0.1667, 0.4194], ["N", 0.5, 0.5, 0.4194], ["N", 0.6667, 0.8333, 0.4194], ["N", 0.5, 0.0, 0.4194], ["N", 0.6667, 0.3333, 0.4194], ["N", 0.8333, 0.6667, 0.4194], ["N", 0.8333, 0.1667, 0.4194], ["Ga", 0.0, 0.5, 0.3776], ["Ga", 0.1667, 0.8333, 0.3776], ["Ga", 0.0, 0.0, 0.3776], ["Ga", 0.1667, 0.3333, 0.3776], ["Ga", 0.3333, 0.6667, 0.3776], ["Ga", 0.3333, 0.1667, 0.3776], ["Ga", 0.5, 0.5, 0.3776], ["Ga", 0.6667, 0.8333, 0.3776], ["Ga", 0.5, 0.0, 0.3776], ["Ga", 0.6667, 0.3333, 0.3776], ["Ga", 0.8333, 0.6667, 0.3776], ["Ga", 0.8333, 0.1667, 0.3776], ["N", 0.1667, 0.6667, 0.3639], ["N", 0.3333, 1.0, 0.3639], ["N", 0.1667, 0.1667, 0.3639], ["N", 0.3333, 0.5, 0.3639], ["N", 0.5, 0.8333, 0.3639], ["N", 0.5, 0.3333, 0.3639], ["N", 0.6667, 0.6667, 0.3639], ["N", 0.8333, 1.0, 0.3639], ["N", 0.6667, 0.1667, 0.3639], ["N", 0.8333, 0.5, 0.3639], ["N", 0.0, 0.8333, 0.3639], ["N", 1.0, 0.3333, 0.3639], ["H", 0.3333, 1.0, 0.3421], ["H", 0.1667, 0.1667, 0.3421], ["H", 0.3333, 0.5, 0.3421], ["H", 0.5, 0.8333, 0.3421], ["H", 0.6667, 0.6667, 0.3421], ["H", 0.6667, 0.1667, 0.3421], ["H", 0.8333, 0.5, 0.3421], ["H", 0.0, 0.8333, 0.3421], ["H", 1.0, 0.3333, 0.3421], ["Ga", 0.0016, 0.5046, 0.9981], ["Ga", 0.1668, 0.8366, 0.9999], ["Ga", 0.9984, 0.9985, 0.0013], ["Ga", 0.1773, 0.3411, 0.9977], ["Ga", 0.3344, 0.6645, 0.9979], ["Ga", 0.3306, 0.1685, 0.9975], ["Ga", 0.5052, 0.5096, 0.9984], ["Ga", 0.6679, 0.841, 0.0003], ["Ga", 0.4981, 0.9987, 0.0086], ["Ga", 0.6656, 0.3349, 0.9999], ["Ga", 0.8352, 0.6671, 0.0007], ["Ga", 0.8427, 0.1709, 0.9999], ["N", 0.1689, 0.6697, 0.0125], ["N", 0.3342, 0.0055, 0.0141], ["N", 0.1666, 0.1689, 0.0129], ["N", 0.3388, 0.5038, 0.014], ["N", 0.4967, 0.8313, 0.0146], ["N", 0.4985, 0.3357, 0.0118], ["N", 0.6709, 0.6737, 0.0136], ["N", 0.8363, 0.0042, 0.0148], ["N", 0.6687, 0.168, 0.0131], ["N", 0.8332, 0.498, 0.0139], ["N", 0.0005, 0.833, 0.0146], ["N", 0.0085, 0.3415, 0.0125], ["Ga", 0.167, 0.6665, 0.0544], ["Ga", 0.3309, 0.0009, 0.0561], ["Ga", 0.1666, 0.1678, 0.0547], ["Ga", 0.3338, 0.5001, 0.055], ["Ga", 0.4991, 0.8301, 0.0563], ["Ga", 0.499, 0.3339, 0.0543], ["Ga", 0.6671, 0.6672, 0.0551], ["Ga", 0.834, 0.0005, 0.0557], ["Ga", 0.6693, 0.1691, 0.056], ["Ga", 0.8343, 0.5002, 0.0553], ["Ga", 0.9996, 0.833, 0.0557], ["Ga", 0.0027, 0.3357, 0.0544], ["N", 0.0, 0.5, 0.0692], ["N", 0.1667, 0.8333, 0.0692], ["N", 0.0, 0.0, 0.0692], ["N", 0.1667, 0.3333, 0.0692], ["N", 0.3333, 0.6667, 0.0692], ["N", 0.3333, 0.1667, 0.0692], ["N", 0.5, 0.5, 0.0692], ["N", 0.6667, 0.8333, 0.0692], ["N", 0.5, 0.0, 0.0692], ["N", 0.6667, 0.3333, 0.0692], ["N", 0.8333, 0.6667, 0.0692], ["N", 0.8333, 0.1667, 0.0692], ["Ga", 0.0, 0.5, 0.111], ["Ga", 0.1667, 0.8333, 0.111], ["Ga", 0.0, 0.0, 0.111], ["Ga", 0.1667, 0.3333, 0.111], ["Ga", 0.3333, 0.6667, 0.111], ["Ga", 0.3333, 0.1667, 0.111], ["Ga", 0.5, 0.5, 0.111], ["Ga", 0.6667, 0.8333, 0.111], ["Ga", 0.5, 0.0, 0.111], ["Ga", 0.6667, 0.3333, 0.111], ["Ga", 0.8333, 0.6667, 0.111], ["Ga", 0.8333, 0.1667, 0.111], ["N", 0.1667, 0.6667, 0.1247], ["N", 0.3333, 1.0, 0.1247], ["N", 0.1667, 0.1667, 0.1247], ["N", 0.3333, 0.5, 0.1247], ["N", 0.5, 0.8333, 0.1247], ["N", 0.5, 0.3333, 0.1247], ["N", 0.6667, 0.6667, 0.1247], ["N", 0.8333, 1.0, 0.1247], ["N", 0.6667, 0.1667, 0.1247], ["N", 0.8333, 0.5, 0.1247], ["N", 0.0, 0.8333, 0.1247], ["N", 1.0, 0.3333, 0.1247], ["Ga", 0.1667, 0.6667, 0.1665], ["Ga", 0.3333, 1.0, 0.1665], ["Ga", 0.1667, 0.1667, 0.1665], ["Ga", 0.3333, 0.5, 0.1665], ["Ga", 0.5, 0.8333, 0.1665], ["Ga", 0.5, 0.3333, 0.1665], ["Ga", 0.6667, 0.6667, 0.1665], ["Ga", 0.8333, 1.0, 0.1665], ["Ga", 0.6667, 0.1667, 0.1665], ["Ga", 0.8333, 0.5, 0.1665], ["Ga", 0.0, 0.8333, 0.1665], ["Ga", 1.0, 0.3333, 0.1665], ["N", 0.0, 0.5, 0.1802], ["N", 0.1667, 0.8333, 0.1802], ["N", 0.0, 0.0, 0.1802], ["N", 0.1667, 0.3333, 0.1802], ["N", 0.3333, 0.6667, 0.1802], ["N", 0.3333, 0.1667, 0.1802], ["N", 0.5, 0.5, 0.1802], ["N", 0.6667, 0.8333, 0.1802], ["N", 0.5, 0.0, 0.1802], ["N", 0.6667, 0.3333, 0.1802], ["N", 0.8333, 0.6667, 0.1802], ["N", 0.8333, 0.1667, 0.1802], ["Ga", 0.0, 0.5, 0.222], ["Ga", 0.1667, 0.8333, 0.222], ["Ga", 0.0, 0.0, 0.222], ["Ga", 0.1667, 0.3333, 0.222], ["Ga", 0.3333, 0.6667, 0.222], ["Ga", 0.3333, 0.1667, 0.222], ["Ga", 0.5, 0.5, 0.222], ["Ga", 0.6667, 0.8333, 0.222], ["Ga", 0.5, 0.0, 0.222], ["Ga", 0.6667, 0.3333, 0.222], ["Ga", 0.8333, 0.6667, 0.222], ["Ga", 0.8333, 0.1667, 0.222], ["N", 0.1667, 0.6667, 0.2357], ["N", 0.3333, 1.0, 0.2357], ["N", 0.1667, 0.1667, 0.2357], ["N", 0.3333, 0.5, 0.2357], ["N", 0.5, 0.8333, 0.2357], ["N", 0.5, 0.3333, 0.2357], ["N", 0.6667, 0.6667, 0.2357], ["N", 0.8333, 1.0, 0.2357], ["N", 0.6667, 0.1667, 0.2357], ["N", 0.8333, 0.5, 0.2357], ["N", 0.0, 0.8333, 0.2357], ["N", 1.0, 0.3333, 0.2357], ["H", 0.3333, 1.0, 0.2575], ["H", 0.1667, 0.1667, 0.2575], ["H", 0.3333, 0.5, 0.2575], ["H", 0.5, 0.8333, 0.2575], ["H", 0.6667, 0.6667, 0.2575], ["H", 0.6667, 0.1667, 0.2575], ["H", 0.8333, 0.5, 0.2575], ["H", 0.0, 0.8333, 0.2575], ["H", 1.0, 0.3333, 0.2575], ["O", 0.9804, 0.8196, 0.6923], ["O", 0.9789, 0.8011, 0.7966], ["La", 0.4399, 0.3937, 0.7967], ["La", 0.4227, 0.7701, 0.6696], ["O", 0.2217, 0.5124, 0.9097], ["La", 0.8399, 0.3497, 0.8632], ["O", 0.3331, 0.6503, 0.9594], ["O", 0.6145, 0.3302, 0.8564], ["O", 0.9121, 0.0371, 0.752], ["O", 0.6675, 0.3294, 0.9597], ["O", 0.2409, 0.7456, 0.8764], ["Nb", 0.5874, 0.5593, 0.729], ["O", 0.3231, 0.0912, 0.8901], ["O", 0.0078, 0.6205, 0.7434], ["La", 0.7623, 0.8003, 0.6697], ["O", 0.9858, 0.9687, 0.9619], ["O", 0.8802, 0.2032, 0.6402], ["O", 0.3567, 0.8305, 0.7118], ["O", 0.1906, 0.37, 0.6378], ["O", 0.4587, 0.2077, 0.7765], ["La", 0.2207, 0.6124, 0.7375], ["La", 0.4921, 0.863, 0.8782], ["O", 0.6054, 0.1199, 0.8853], ["La", 0.8247, 0.3794, 0.7335], ["La", 0.8637, 0.0381, 0.8643], ["O", 0.3554, 0.4435, 0.8464], ["O", 0.6497, 0.9308, 0.7916], ["O", 0.0537, 0.0289, 0.8417], ["La", 0.5913, 0.539, 0.8703], ["O", 0.2341, 0.6894, 0.7982], ["La", 0.6438, 0.0832, 0.9353], ["O", 0.7624, 0.5571, 0.9085], ["O", 0.4066, 0.4359, 0.7434], ["O", 0.3619, 0.1928, 0.8347], ["O", 0.6523, 0.1435, 0.7238], ["La", 0.6912, 0.15, 0.6686], ["La", 0.4002, 0.0583, 0.7336], ["O", 0.1561, 0.8227, 0.6418], ["O", 0.3916, 0.3907, 0.9076], ["O", 0.0611, 0.8421, 0.913], ["La", 0.0267, 0.2937, 0.9277], ["O", 0.1899, 0.5365, 0.6864], ["La", 0.2253, 0.232, 0.8709], ["La", 0.7528, 0.7721, 0.8081], ["O", 0.4369, 0.8983, 0.9227], ["O", 0.7246, 0.7658, 0.7221], ["La", 0.9486, 0.8143, 0.7424], ["Nb", 0.3804, 0.5199, 0.9314], ["La", 0.2103, 0.7224, 0.9285], ["Nb", 0.4659, 0.1425, 0.864], ["Nb", 0.138, 0.0054, 0.938], ["O", 0.0816, 0.1032, 0.9123], ["La", 0.9775, 0.625, 0.6683], ["La", 0.0261, 0.8037, 0.8654], ["La", 0.6075, 0.1394, 0.8002], ["O", 0.1876, 0.2314, 0.7874], ["La", 0.1552, 0.0211, 0.6668], ["O", 0.5217, 0.6701, 0.9067], ["La", 0.9723, 0.2374, 0.7929], ["O", 0.3279, 0.1886, 0.638], ["O", 0.8132, 0.3349, 0.7818], ["O", 0.4676, 0.737, 0.8317], ["O", 0.6587, 0.4527, 0.7116], ["O", 0.5224, 0.5837, 0.6902], ["O", 0.6639, 0.8785, 0.963], ["O", 0.3429, 0.1847, 0.6987], ["O", 0.296, 0.138, 0.9588], ["O", 0.582, 0.746, 0.6349], ["O", 0.9903, 0.521, 0.9581], ["La", 0.1638, 0.2239, 0.7353], ["O", 0.7884, 0.1547, 0.8329], ["O", 0.5187, 0.5456, 0.96], ["O", 0.9419, 0.5878, 0.8478], ["O", 0.7421, 0.9784, 0.9061], ["O", 0.8478, 0.3606, 0.9142], ["O", 0.651, 0.9274, 0.686], ["O", 0.039, 0.4242, 0.8218], ["O", 0.8532, 0.184, 0.9616], ["O", 0.4269, 0.9417, 0.7751], ["O", 0.4449, 0.9982, 0.8389], ["O", 0.6894, 0.6038, 0.7643], ["O", 0.0668, 0.3766, 0.7498], ["La", 0.4869, 0.3651, 0.6686], ["La", 0.1986, 0.0337, 0.8004], ["O", 0.1723, 0.0091, 0.7485], ["O", 0.6297, 0.5594, 0.822], ["O", 0.0207, 0.2761, 0.8754], ["O", 0.962, 0.9687, 0.6396], ["La", 0.6786, 0.9433, 0.738], ["La", 0.7453, 0.786, 0.9324], ["La", 0.9806, 0.5788, 0.7984], ["O", 0.0334, 0.5019, 0.6373], ["O", 0.4987, 0.9751, 0.6405], ["O", 0.4513, 0.6928, 0.7642], ["O", 0.8222, 0.6401, 0.9618], ["La", 0.2222, 0.5498, 0.8522], ["O", 0.1726, 0.8623, 0.9617], ["O", 0.7914, 0.785, 0.8607], ["O", 0.0732, 0.227, 0.6882], ["Nb", 0.4349, 0.7904, 0.7947], ["Nb", 0.8106, 0.4811, 0.939], ["Nb", 0.0644, 0.365, 0.6668], ["O", 0.9022, 0.3693, 0.6865], ["O", 0.6432, 0.3165, 0.6423], ["O", 0.8111, 0.6421, 0.6405], ["O", 0.2137, 0.3625, 0.959]]}, "definitions": "The barrier for holes is the channel's valence edge less the insulator's, and that for electrons is the insulator's conduction edge less the channel's. By our own rule, the glass's valence edge passes over one filled level for every 20 anions, which in oxides usually puts it 0.2 to 0.7 eV under the highest, and with nitrogen can put it further. Its conduction edge passes over up to as many empty levels that are spread over fewer than ten atoms.", "run_times": ["r²SCAN and HSE06 on the channel's crystal (4 atoms): 11 s on 16 vCPUs (Intel Xeon).", "melt, quench and vibrations of the glass with PET-MAD, 6 runs (92 atoms): 1,123 to 1,785 s each on 4 vCPUs (AMD EPYC, Intel Xeon).", "r²SCAN relaxation of the glass in the DFT code, 6 runs (92 atoms): 192 to 1,268 s each on 16 vCPUs (AMD EPYC, Intel Xeon).", "levels of the glass in the DFT code, once with HSE06 and twice with dielectric-dependent PBE0, 6 runs (92 atoms): 231 to 415 s each on 16 vCPUs (AMD EPYC, Intel Xeon).", "melt and quench of the insulator on the channel with PET-MAD, 10 runs (274 atoms): 575 to 4,287 s each on 16 vCPUs (AMD EPYC, Intel Xeon).", "r²SCAN relaxation of the stack in the DFT code, 10 runs (364 atoms): 432 to 1,181 s each on 16 vCPUs (AMD EPYC, Intel Xeon)."]}